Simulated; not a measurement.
{"kind": "the pinning of a ferroelectric domain wall by a point defect", "material": "HfO₂", "phase": "the polar orthorhombic phase (Pca2₁), with its long axis a, its polar and spacer layers of oxygen stacked along b, and its polar axis c. Its non-polar parent is taken as the cubic fluorite", "condition": "a bulk crystal strained across its polar axis, by −2% in both directions, with c relaxed, as in a film", "wall": "180° wall on (010), with the tetragonal pattern kept and the polar layers in register", "domains": "B is A under the operation (−a,b,−c) about a cation's site of the cubic fluorite. The tetragonal pattern is the oxygen columns' alternating shift along a.", "route": "As the wall moves, each oxygen stays within its own tetrahedron of cations.", "defect": "Zr in place of Hf, neutral", "site": "at (0, 0, 0) of the non-polar parent's cell", "method": "Plane-wave PAW DFT at 0 K, with no applied field and no zero-point energy, in our DFT code, whose builds are named with the runs below. The main method is r²SCAN+rVV10, on whose forces the structures were relaxed. The periodic cell has 216 sites and two walls, and is 44 Å long. Its vectors are held at the clean cell's, midway through a step. The defect repeats every 7.2 Å along the wall, one to 52 Å², and every energy is for that area. One wall was put at 4 places, 4.9 Å apart. At each, the defect began on its own site, wherever the switching had carried that, and its diffusion wasn't searched. Deep in a domain the defect lies 13.6 Å or more from either wall. Each time DFT relaxed it, the learned potential PET-MAD then relaxed 11 shaken copies, and DFT tried the lowest other forms that it found, and those from the wall's other places, if any. PET-MAD also relaxed up to 12 starts each time with one nearby oxygen moved by about 1 Å. DFT tried up to three low forms from those, and any like forms from the other places, short of a hop, which lowered none of the structures. A wall's stated distance leaves out any slide or lean of under a fifth of a step. At its lowest place, the host's moves and any empty site count from a clean cell whose wall lies only about there, which can shift them by 0.1 Å or more. A climbing elastic band joins each place to the next. It began on the clean wall's path, and on another too where PET-MAD found a lower one from other orders of the moving rows. The values in r²SCAN, PBEsol, LDA and HSE06 are single points on the main method's structures, stretched to each one's own lattice, which tend to agree better than separate relaxations would. At this wall the LDA can favour the form halfway through a step, where it usually has no point. So its barriers, which count from a band's ends, can lie far under its highest climbs, as they did by 21 to 69% in three alloys that are rich in Zr. Our DFT code's energies are on a shifted 2×2×1 k-mesh, at a cutoff of 540 eV (510 in HSE06). Its search for lower electronic states was on for each of those points, which were closed shells, without spin.", "numerical_checks": "For 55 cases in AlN, GaN and ZnO, a cell of 1.5 or 2 times the area, with longer columns, changed 54 bindings by 0.012 eV on average (7% of their mean size, and 0.15 eV at most, though some under 0.04 eV rose by half or more), and one by 0.22 eV, or 46% (GaN's N vacancy with a charge of +3, which took another form in the wider cell). But the barrier through the defect, less the clean wall's, fell in 46 of the 47 that have one, on average by about 100% of its mean size, and in nine enough to change its sign. For three defects in PbTiO₃, at 2.25 times the area, those two changes were 27% and 87%. For six at HfO₂'s Pbca wall, at twice the area, they were 7% and 104%, and for a charged vacancy the second changed sign. At another of HfO₂'s (010) walls three bindings fell by 8 to 38%, most for a charged vacancy that had held the wall partway through a step. So barriers, and such bindings, hold only for the cell that is named. Other walls of fluorites, and the niobates, hadn't been compared so. In 16 cases VASP's bindings on the same structures differed by 4% on average. Three times as many shaken copies changed none of 15 defects in AlN, HfO₂ and PbTiO₃ by over 1 meV, but shakes can miss a lower form altogether. Only fluorites can have had such starts, and the method says if they did. ", "series": ["The 180° wall on (010), with the tetragonal pattern kept and the polar layers in register, moving so that each oxygen stays within its own tetrahedron of cations, in HfO₂, a bulk crystal strained across its polar axis, by −2% in both directions, with c relaxed, as in a film, with a defect at (0, 0, 0) of the non-polar parent's cell, in a supercell of 216 sites, changing the defect", "The 180° wall on (010), with the tetragonal pattern kept and the polar layers in register, moving so that each oxygen stays within its own tetrahedron of cations, in HfO₂, with Zr in place of Hf, neutral, at (0, 0, 0) of the non-polar parent's cell, changing the biaxial strain"], "lab_check": "No measured wall energy, barrier or binding energy was found for HfO₂ or ZrO₂, so these values are unchecked. Of the first twelve 180° walls calculated in Hf₀.₅Zr₀.₅O₂, the main method's lowest is the one that is locally Pbca, which is the one that has been imaged (PMC8814215). That is a weak test, since earlier calculations agree. A preprint's line scans find more La at two of HfO₂'s walls than in the domains (arXiv:2603.15041), and our mark, set beforehand, was that La paired with a vacancy binds by over 0.05 eV at more than half of the walls. It does so at four of the six that were calculated, one of them by only 0.07 eV, and the other two give no binding, since the vacancy hops. That too is weak, as it tests only a sign, and our rule for telling a hop was settled after those runs.", "frame": "The wall lies in the xy plane, with the domain A above it and B below, and a step moves it upwards, so that B grows. From the non-polar parent, A's cations are shifted against its anions towards +x, and B's towards −x, and at a 90° wall both towards +z as well. A row is a line of atoms along x.", "meanings": "The binding energy is how far the lowest of the wall's places lies below the defect deep in the domain that it prefers. It's about zero or negative for a defect that repels the wall. The highest climb is the largest rise from any place to a later one as the wall passes, where steps beyond those calculated are taken to have the clean barrier.", "binding_energy_eV": {"r²SCAN+rVV10": 0.04, "r²SCAN": 0.037, "PBEsol": 0.033, "LDA": 0.041, "HSE06": 0.026}, "energy_deep_in_B_less_that_deep_in_A_eV": {"r²SCAN+rVV10": 0.0, "r²SCAN": 0.001, "PBEsol": 0.0, "LDA": 0.0, "HSE06": 0.001}, "clean_wall's_barrier_eV": {"r²SCAN+rVV10": 0.163, "r²SCAN": 0.19, "PBEsol": 0.131, "LDA": 0.064, "HSE06": 0.136}, "barrier_of_the_step_through_the_defect_upwards_and_downwards_eV": {"r²SCAN+rVV10": [0.117, 0.165], "r²SCAN": [0.141, 0.184], "PBEsol": [0.094, 0.132], "LDA": [0.033, 0.081], "HSE06": [0.1, 0.125]}, "highest_climb_to_pass_the_defect_upwards_and_downwards_eV": {"r²SCAN+rVV10": [0.203, 0.209], "r²SCAN": [0.228, 0.233], "PBEsol": [0.164, 0.167], "LDA": [0.105, 0.111], "HSE06": [0.163, 0.162]}, "agreement": "The methods agree on the sign of the defect's binding energy to the wall, and span 37% of the largest value. The methods agree on the sign of the barrier of the step through the defect, as the mean of its two directions, less the clean wall's, and span 75% of the largest value. The methods agree on the sign of the highest climb to pass the defect, in the harder direction, less the clean wall's barrier, and span 43% of the largest value.", "as_the_wall_passes": {"states": ["defect deep in A", "wall 8.7 Å below the defect", "top of band 1", "wall 3.7 Å below the defect", "top of band 2", "wall 1.2 Å above the defect", "top of band 3", "wall 6.1 Å above the defect", "defect deep in B"], "energies_eV": {"r²SCAN+rVV10": [0.0, 0.001, 0.168, 0.007, 0.125, -0.04, 0.142, -0.005, 0.0], "r²SCAN": [0.0, 0.001, 0.196, 0.006, 0.147, -0.037, 0.171, -0.004, 0.001], "PBEsol": [0.0, 0.001, 0.134, 0.004, 0.099, -0.033, 0.114, -0.004, 0.0], "LDA": [0.0, 0.001, 0.07, 0.007, 0.04, -0.041, 0.047, -0.005, 0.0], "HSE06": [0.0, 0.002, 0.135, -0.001, 0.099, -0.026, 0.122, -0.003, 0.001]}}, "in_r²SCAN+rVV10": {"clean_wall_energy_mJ_per_m2": 507, "single_domain": {"lattice_Å": {"a": 5.127, "b": 4.917, "c": 5.111}, "tensile_stress_GPa": {"a": -11.0, "b": -10.3, "c": 0.0}, "change_of_polarisation_as_the_wall_passes_by_Berry_phases_µC_per_cm2": 120.4}, "deep_in_A": {"Zr in place of Hf": {"distances_to_the_nearest_counter_ions_Å": [2.01, 2.1, 2.11, 2.16, 2.18, 2.18, 2.22, 3.26], "Bader_charge": 2.69}, "furthest_move_of_a_host_atom": "O, by 0.02 Å"}, "deep_in_B": {"Zr in place of Hf": {"distances_to_the_nearest_counter_ions_Å": [2.01, 2.1, 2.11, 2.16, 2.18, 2.18, 2.22, 3.26], "Bader_charge": 2.69}, "furthest_move_of_a_host_atom": "O, by 0.02 Å"}, "at_the_lowest_of_the_wall's_places": {"Zr in place of Hf": {"distances_to_the_nearest_counter_ions_Å": [2.02, 2.06, 2.11, 2.13, 2.21, 2.23, 2.34, 2.91], "Bader_charge": 2.69}, "furthest_move_of_a_host_atom": "O, by 0.05 Å"}}, "from_the_last_filled_level_to_the_first_empty_one_on_the_k-mesh_deep_in_A_deep_in_B_and_at_the_lowest_place_eV": {"r²SCAN+rVV10": [4.88, 4.87, 4.99], "HSE06": [6.0, 5.99, 6.13], "with_the_walls_and_no_defect": {"r²SCAN+rVV10": 5.03, "HSE06": 6.16}}, "structure_in_r²SCAN+rVV10": {"about": "The atoms within 3.9 Å of the defect at the lowest of the wall's places, in Å from it.", "atoms": ["Zr 0.000 0.000 0.000", "O -0.943 0.805 -1.589", "O -1.357 -0.994 1.193", "O 1.202 1.237 1.219", "O 1.765 -0.664 -0.984", "O -0.815 -1.798 -0.988", "O 1.205 -1.441 1.201", "O -1.364 1.469 1.212", "O 1.605 1.857 -1.556", "Hf 2.409 -0.019 2.387", "Hf -0.152 -2.414 2.382", "O 0.637 -0.637 3.372", "Hf 2.543 -2.424 0.010", "Hf -2.566 -2.418 0.009", "O -0.801 3.325 -0.976", "O -3.366 -0.656 -0.989", "Hf 2.440 0.214 -2.625", "Hf -2.703 -0.013 2.382", "Hf -0.120 2.470 -2.624", "Hf -0.148 2.715 2.387", "Hf 2.545 2.708 0.009", "Hf -2.568 2.702 0.010", "Hf -0.116 -2.658 -2.623", "Hf -2.679 0.213 -2.628"]}, "run_times": ["r²SCAN+rVV10 relaxation of the unit cell in our DFT code, with starts or steps proposed by the learned potential PET-MAD, and its Berry phases, 2 runs (12 atoms): 73 to 84 s each on 8 vCPUs (AMD EPYC).", "r²SCAN+rVV10 relaxations and elastic bands of a clean wall in our DFT code, with starts or steps proposed by the learned potential PET-MAD and a rough term for long-range fields (108 atoms): 6,459 s on 16 vCPUs (Intel Xeon).", "r²SCAN+rVV10 single points in our DFT code, with a search for lower electronic states, 3 runs (108 to 216 atoms): 541 to 4,529 s each on 16 vCPUs (AMD EPYC, AMD EPYC 9755).", "r²SCAN+rVV10 relaxations and elastic bands of the clean wall in the defect's cell, in our DFT code, with starts or steps proposed by the learned potential PET-MAD (216 atoms): 3,916 s on 32 vCPUs (AMD EPYC).", "r²SCAN+rVV10 relaxations of the defect with the wall at one place, in our DFT code, with starts or steps proposed by the learned potential PET-MAD, 6 runs (216 atoms): 350 to 886 s each on 16 vCPUs (AMD EPYC, Intel Xeon).", "r²SCAN+rVV10 relaxations in our DFT code, where the defect's forms at the wall's places differed, from each other's: 8 s on 16 vCPUs (AMD EPYC).", "a search by the learned potential PET-MAD for forms of the defect with one anion moved far, and r²SCAN+rVV10 relaxations in our DFT code of any low ones, 6 runs: 101 to 173 s each on 16 vCPUs (AMD EPYC).", "r²SCAN+rVV10 elastic bands of one step of the wall, in our DFT code, with starts or steps proposed by the learned potential PET-MAD, 3 runs (216 atoms): 3,394 to 3,714 s each on 16 vCPUs (Intel Xeon).", "r²SCAN relaxation of the unit cell in our DFT code, with starts or steps proposed by the learned potential PET-MAD, and its Berry phases, 2 runs (12 atoms): 61 to 83 s each on 8 vCPUs (AMD EPYC).", "r²SCAN single points in our DFT code, with a search for lower electronic states, 2 runs (216 atoms): 4,494 to 4,729 s each on 16 vCPUs (AMD EPYC 9755, Intel Xeon).", "PBEsol relaxation of the unit cell in our DFT code, with starts or steps proposed by the learned potential PET-MAD, and its Berry phases, 2 runs (12 atoms): 63 to 74 s each on 8 vCPUs (AMD EPYC).", "PBEsol single points in our DFT code, with a search for lower electronic states, 2 runs (216 atoms): 607 to 1,149 s each on 16 vCPUs (AMD EPYC, Intel Xeon).", "LDA relaxation of the unit cell in our DFT code, with starts or steps proposed by the learned potential PET-MAD, and its Berry phases, 2 runs (12 atoms): 55 to 128 s each on 8 vCPUs (AMD EPYC).", "LDA single points in our DFT code, with a search for lower electronic states, 2 runs (216 atoms): 327 to 543 s each on 16 vCPUs (Intel Xeon).", "HSE06 relaxation of the unit cell in our DFT code, with starts or steps proposed by the learned potential PET-MAD, 2 runs (12 atoms): 63 to 91 s each on 8 vCPUs (AMD EPYC, Intel Xeon).", "HSE06 single points in our DFT code, with a search for lower electronic states (216 atoms): 4,489 s on 32 vCPUs (AMD EPYC).", "HSE06 single points in our DFT code, with a search for lower electronic states (216 atoms): 307 s on one H100."]}